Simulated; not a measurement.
{"formula": "SmOI", "space_group": "P4/nmm", "property": "refractive index and optical absorption", "method": {"name": "r²SCAN+rVV10 by independent particles, moved to HSE06's gap, without excitons, local fields, phonons or spin–orbit coupling", "program": "our DFT code", "known_error": "We have no test with 4f electrons held in the core, and in our tests on 54 other crystals with direct gaps over 1.2 eV, it missed the refractive index measured below the gap by 3% on average."}, "notes": ["The remaining notes are on the crystal's structure and ground state.", "Sm is calculated as trivalent, with its 4f electrons held in the core, so their moment and levels are left out. Its PAW file is pslibrary's, regenerated with an added f projector that was set by agreement with VASP.", "Sm's empty 4f level may really lie below the conduction band, and narrow the gap.", "The gap in r²SCAN+rVV10 is usually too narrow, unless a real 4f level lies inside it.", "With spin–orbit coupling a gap in r²SCAN+rVV10 is usually too narrow, so it needn't be nearer the real one than the gap without.", "The ground state's values with spin–orbit coupling are our DFT code's without it, plus the changes that VASP finds in r²SCAN, since our DFT code can't add it with our PAW files that hold 4f electrons in the core."], "caution": "Some of these results are doubtful; see the notes after them.", "values": {"refractive_index_at_long_wavelengths": 2.13, "electronic_permittivity": 4.54, "refractive_index_at_589_nm": 2.19, "refractive_index_at_589_nm_by_polarisation": {"across c": 2.23, "along c": 2.11}, "birefringence_at_long_wavelengths": 0.112, "birefringence_at_589_nm": 0.125, "abbe_number": 26, "onset_of_direct_absorption_at_1_per_μm_eV": 5.23, "onset_above_band_gap_eV": 0.62, "onset_of_direct_absorption_at_10_per_μm_eV": 5.3, "direct_absorption_at_589_nm_per_μm": 0, "efficiency_of_an_ideal_solar_cell_0.5_μm_thick_by_direct_absorption_percent": 0.0}, "structure": {"origin_choice": 2, "cell": {"a": 4.004, "c": 9.206}, "sites": [["Sm", "2c", 0.25, 0.25, 0.1234], ["O", "2a", 0.75, 0.25, 0], ["I", "2c", 0.25, 0.25, 0.6725]], "relaxed_in": "r²SCAN+rVV10", "starting_structure": "a calculated one from the Materials Project"}, "ground_state": {"method": "r²SCAN+rVV10", "program": "our DFT code", "energy_above_hull_meV_per_atom": 0, "magnetic_order_without_4f_moments": "none"}, "notes_on_the_results": {"notes": ["Every transition is moved up by 0.58 eV, which makes the least direct gap 4.71 eV, as in HSE06. The band gap in HSE06 is 4.61 eV, and without phonons nothing is absorbed between the two.", "The transition across r²SCAN+rVV10's least direct gap, at Γ, is forbidden or nearly so: its Kane energy 2|p|²/m is under 0.01 eV. The first transition at that point whose mean Kane energy is 1 eV or more lies 0.53 eV higher.", "Direct absorption that is under 1 per μm, but can still matter in a thick piece, begins at the least direct gap of 4.71 eV.", "The polarisations' onsets lie close together: their spread, from where one reaches 1 per μm to where all do, is 0.02 eV.", "Up to 12 eV, the mean ε₂, smoothed by 0.1 eV, has peaks of 9.0 at 7.0 eV and 8.6 at 7.8 eV.", "Local fields would lower the index and the absorption most for light polarised perpendicular to its layers. In our tests on four layered semiconductors, that index less the one within the layers was 0.2 to 0.6 too high, so a large birefringence may be half the real one, and a small one many times too small or of the wrong sign. If p, d or f levels of I form a band edge, spin–orbit coupling mixes them, which can brighten a weak or forbidden transition, though not one that parity forbids. The 4f electrons of Sm are held in the core, so every transition from or to them is missing, and the real crystal can absorb light below these onsets.", "Spin–orbit coupling, which is left out, narrows the least direct gap by an estimated 0.34 eV, and may move the onsets by as much.", "The onsets share the error of HSE06's gap. In our tests on crystals other than halides to which it gave 4 to 6 eV, HSE06 missed 14 measured band gaps by 0.4 eV on average, nearly always too narrow, and 28 edges of absorption by as much, either way.", "The remaining notes are on the crystal's structure and ground state.", "Learned potentials relaxed some other structures of this formula and put them higher, and DFT didn't calculate them, so one may still be lower.", "The ground state's band edges weren't searched for again with spin–orbit coupling, so its gap with that may be too wide."]}, "run_times": {"this_property": ["Our DFT code, HSE06 single point with band energies (6 atoms, 36 k-points, bands at 5 k-points): 38 s on 16 vCPUs (Intel Xeon).", "Our DFT code, r²SCAN+rVV10 single point with independent-particle optics (6 atoms, 100 k-points, 50-point k-mesh for the optics, 72 bands, k·p interpolation between the k-points): 49 s on 4 vCPUs (Intel Xeon).", "Our DFT code, r²SCAN+rVV10 single point with independent-particle optics (6 atoms, 100 k-points, 1 k-point for the optics, 25 empty bands): 21 s on 4 vCPUs (Intel Xeon).", "Together these used 15 vCPU-minutes."]}}